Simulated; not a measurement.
{"formula": "Ca3Ce2ZrP6", "space_group": "C2/m", "property": "refractive index and optical absorption", "method": {"name": "r²SCAN by independent particles, moved to HSE06's gap, without excitons, local fields, phonons or spin–orbit coupling", "program": "dft", "known_error": "In our tests on 54 crystals with direct gaps over 1.2 eV, it missed the refractive index measured below the gap by 3% on average, while Abbe numbers were about a quarter too high, and absorption near the edge was often only half the measured."}, "notes": ["r²SCAN misplaces the f levels of Ce, so the transitions from or to them are unreliable.", "The onsets share the error of HSE06's gap. In our three tests on gaps that end in an empty f level, HSE06 without spin–orbit coupling lay 0 to 1.1 eV above the measured optical gap.", "The remaining notes are on the crystal's structure and ground state.", "r²SCAN leaves the 4f electron of trivalent Ce at the Fermi level, which can make an insulator a metal. A partly filled 4f shell has several states in r²SCAN, and a calculation can end in one that is up to 0.1 eV per atom above the lowest."], "caution": "The crystal's structure or ground state is in some doubt; see the notes after the results.", "structure": {"cell": {"a": 7.013, "b": 12.149, "c": 7.036, "beta": 109.46}, "sites": [["Ca", "2a", 0, 0, 0], ["Ca", "4g", 0, 0.332, 0], ["Ce", "4h", 0, 0.1664, 0.5], ["Zr", "2d", 0, 0.5, 0.5], ["P", "4i", 0.2554, 0, 0.7286], ["P", "8j", 0.2369, 0.3394, 0.7291]], "relaxed_in": "r²SCAN", "starting_structure": "a calculated one from the Alexandria database"}, "values": {"refractive_index_at_long_wavelengths": 3.71, "electronic_permittivity": 13.8, "refractive_index_at_589_nm": 3.67, "refractive_index_at_589_nm_by_polarisation": {"at 28° from a": 3.74, "along b": 4.0, "at 47° from c": 3.25}, "birefringence_at_long_wavelengths": 0.432, "birefringence_at_589_nm": 0.743, "abbe_number": null, "onset_of_direct_absorption_at_1_per_μm_eV": 1.38, "onset_above_band_gap_eV": 0.67, "onset_of_direct_absorption_at_10_per_μm_eV": 1.47, "direct_absorption_at_589_nm_per_μm": 60, "efficiency_of_an_ideal_solar_cell_0.5_μm_thick_by_direct_absorption_percent": 13.3}, "ground_state": {"method": "r²SCAN", "program": "dft", "energy_above_hull_meV_per_atom": 9, "magnetic_order": "none"}, "notes_on_the_results": {"notes": ["Every transition is moved up by 0.44 eV, which makes the least direct gap 1.24 eV, as in HSE06. The band gap in HSE06 is 0.71 eV, and without phonons nothing is absorbed between the two.", "The transition across r²SCAN's least direct gap, at Γ, is forbidden or nearly so: its Kane energy 2|p|²/m is under 0.01 eV. The first transition at that point whose mean Kane energy is 1 eV or more lies 1.24 eV higher.", "The polarisations' onsets lie close together: their spread, from where one reaches 1 per μm to where all do, is 0.01 eV.", "Up to 8 eV, the mean ε₂, smoothed by 0.1 eV, has peaks of 20 at 2.0 eV and 8.9 at 5.8 eV.", "Light of 589 nm lies above the direct gap, so the index there is the real part of a complex one, which we haven't tested and which can change fast with the wavelength. The mean index doesn't rise from 656 nm to 486, where it is 4.45 and 3.06, so it has no Abbe number.", "Sunlight (AM1.5G) offers 60.0 mA/cm² above the band gap of 0.71 eV, of which a film 500 nm thick on a mirror, with no reflection at its front, absorbs 34.3 by direct transitions. With only the radiative loss of a perfect absorber with that gap, a film's efficiency would be 13.3%. With so indirect a gap a real film also absorbs with a phonon's help, as silicon does, and could be far more efficient.", "The remaining notes are on the crystal's structure and ground state.", "At its size, the gap in r²SCAN is typically 20 to 40% too narrow, by our tests, and can be under half the real one.", "Its Ce comes out tetravalent, with no moment, which is doubtful in a compound without N, O, F or Cl: in our tests Ce was trivalent in all 30 such compounds that had a gap and a measured structure, though most of their formulas ask for that. So the real crystal, if it exists, may have moments on Ce, and then a narrower gap or none, whatever the method's usual error."]}, "run_times": {"this_property": ["HSE06 single point with band energies (12 atoms, 4×4×4 k-mesh, bands at 2 k-points): 3.4 min on 16 vCPUs (AMD EPYC).", "r²SCAN single point with independent-particle optics (12 atoms, 5×5×5 k-mesh, 145 bands, k·p interpolation between the k-points): 2.6 min on 4 vCPUs (Intel Xeon).", "r²SCAN single point with independent-particle optics (12 atoms, 5×5×5 k-mesh, 1 k-point for the optics, 62 empty bands): 47 s on 4 vCPUs (Intel Xeon).", "Together these used 68 vCPU-minutes."]}}